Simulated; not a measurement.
{"title": "The binding of W–O pairs in Cu", "host": {"structure": "face-centred cubic", "space_group": "Fm-3m (225)", "sites_in_the_supercell": 108, "its_shortest_side_Å": 10.7}, "method": "Plane-wave PAW DFT in VASP 6.6.1, at 0 K and with no zero-point energy, in one periodic supercell of the ideal crystal. The learned potential PET-MAD proposed starts, and r²SCAN relaxed them. PBEsol and RPBE are single points on those structures, scaled to each one's own volume, and might themselves prefer others. All three share r²SCAN's corrections for a denser k-mesh and for elastic images. Relaxations were at a fixed lattice, at 420 eV on a 2×2×2 shifted mesh. The pairs' began shaken, and any symmetry that they nearly ended with was then made exact. The guests' values are from final single points at 500 eV, on a 4×4×4 shifted mesh, with Gaussian smearing of 0.2 eV extrapolated to none. The denser mesh is 6×6×6 shifted, with r²SCAN's density held, so VASP warns of its stress and forces, which aren't used. The potential relaxed 33 placings of the pair, and r²SCAN 4 of those: the nearest few, and the potential's lowest. So a lower form, or a bound one further apart, can have been missed. Sites are compared without the correction for images, with a replaced atom going to the bulk. Alone, W was relaxed with spin. No lone moment over 0.15 μB lasted, and the pairs ran without spin. A run with spin began with a few cycles of PBEsol+U, which aren't meant to converge, so that its moments started full. No value has a U.", "definitions": "A binding energy is the total energy of the two lone guests' cells, less that of the pair's cell and the perfect one, so it's positive where they attract. It's corrected for each cell's elastic energy with its periodic images, by point dipoles in an anisotropic continuum, from r²SCAN's stresses and stiffness in all three methods. Each guest is on the site that r²SCAN found lowest for it alone, of those listed as tried, and may shift in a pair. Only the lowest place of each sort is given, and another, such as a second kind of void, can lie within 0.03 eV. The host lacks only the atoms that the guests replace. No further vacancy, antisite or third guest takes part, and nothing precipitates, though any of those may lie far lower. Spins are collinear, with no spin–orbit coupling. A relaxation volume is that by which the free crystal would swell, and a moment is that in the atom's own sphere. A guest's neighbours are the host's atoms up to 0.35 Å beyond its nearest. A lone guest's offset of under 0.1 Å from its site may only be left from a shaken start.", "lab_check": "Pairs of a substitutional and an interstitial guest missed our mark against measurements. For O with Ti, V and Ta in Nb, r²SCAN binds too weakly by 0.19, 0.14 and 0.24 eV (27, 25 and 80%), so its mean error is 37% of their mean binding, where the mark was 30%. The signs and the order are right. Those measurements (Lauf and Altstetter, Acta Metall. 27, 1979) rest on a model of trapping in alloys of a few per cent. No other host, and no interstitial but O, was checked.", "known_errors": "The cell's size is probably the largest error. Going from 108 to 256 atoms moved r²SCAN's binding energy of the closest pair by 0.004 eV (2%) for Al–Al in Cu and 0.005 (10%) for Cu–Cu in Al, but by 0.08 (48%) for Ti–O in Al, whose greatest fell by 0.06 (60%). So one of under about 0.1 eV may be the cell's, even where the methods agree. Relaxing at the coarser settings can leave 0.02 eV, which is 20% of a weak binding of 0.1 eV. In five cases, denser meshes moved r²SCAN's by up to 0.024 eV (at most 14% of a case's largest), and the other two methods', with the shared correction, by up to 0.04 (at most 42%). In two, a higher cutoff with harder datasets moved them by up to 0.008 eV (5%). Those tests moved a lone guest's relaxation volume by up to 1.3 Å³ (20%). A harder search with the same potential, from another seed, found no lower pair in 6 of 6 cases. All these tests were in Al or Cu, but for one of the self-consistent mesh in Mo. Halving the smearing moves a binding energy by 0.005 eV on average (5% of a weak one), and by up to 0.025. No second code has repeated these values.", "host's_volume_per_atom_Å³": {"r²SCAN": 11.39, "PBEsol": 11.31, "RPBE": 12.41}, "lone_guests_in_r²SCAN": {"W": {"site": "in place of Cu", "neighbours_Å": "12 Cu at 2.57", "off_its_site_Å": 0.0, "Bader_charge": 0.55, "moment_μB": 0.0, "relaxation_volume_Å³": 5.9, "principal_elastic_dipoles_eV": [6.0, 6.0, 6.0]}, "O": {"site": "between the sites", "other_sites_tried_eV_above_it": {"off-centre in a vacancy of Cu": 0.25}, "neighbours_Å": "6 Cu at 1.97", "Bader_charge": -1.14, "relaxation_volume_Å³": 11.6, "principal_elastic_dipoles_eV": [11.8, 11.8, 11.8]}}, "pairs": [{"distance_Å": 1.89, "binding_energy_eV": {"r²SCAN": 0.446, "PBEsol": 0.481, "RPBE": 0.591}, "of_which_the_corrections_eV": {"for_images": 0.054, "to_the_densest_mesh": 0.004}, "r²SCAN": {"shared_neighbours": 3, "change_in_relaxation_volume_Å³": 2.1, "host's_largest_move_Å": 0.41, "W": {"neighbours_Å": "6 Cu at 2.60, 3 Cu at 2.62, 3 Cu at 2.75", "off_its_site_Å": 0.08, "Bader_charge": 0.92}, "O": {"neighbours_Å": "3 Cu at 1.87", "Bader_charge": -1.08}}}, {"distance_Å": 1.9, "binding_energy_eV": {"r²SCAN": 0.659, "PBEsol": 0.695, "RPBE": 0.726}, "of_which_the_corrections_eV": {"for_images": 0.034, "to_the_densest_mesh": 0.007}, "r²SCAN": {"shared_neighbours": 4, "change_in_relaxation_volume_Å³": 0.4, "host's_largest_move_Å": 0.24, "W": {"neighbours_Å": "4 Cu at 2.54, 4 Cu at 2.60, 4 Cu at 2.77", "off_its_site_Å": 0.09, "Bader_charge": 0.86}, "O": {"neighbours_Å": "1 Cu at 1.98, 4 Cu at 2.02", "Bader_charge": -1.15}}}, {"distance_Å": 3.11, "binding_energy_eV": {"r²SCAN": -0.215, "PBEsol": -0.183, "RPBE": -0.185}, "of_which_the_corrections_eV": {"for_images": 0.025, "to_the_densest_mesh": -0.01}, "r²SCAN": {"shared_neighbours": 3, "change_in_relaxation_volume_Å³": -0.4, "host's_largest_move_Å": 0.22, "W": {"neighbours_Å": "3 Cu at 2.54, 6 Cu at 2.59, 3 Cu at 2.64", "off_its_site_Å": 0.06, "Bader_charge": 0.55}, "O": {"neighbours_Å": "3 Cu at 1.97, 3 Cu at 1.98", "Bader_charge": -1.13}}}, {"distance_Å": 4.11, "binding_energy_eV": {"r²SCAN": 0.068, "PBEsol": 0.061, "RPBE": 0.079}, "of_which_the_corrections_eV": {"for_images": 0.026, "to_the_densest_mesh": -0.01}, "r²SCAN": {"shared_neighbours": 1, "change_in_relaxation_volume_Å³": 0.1, "host's_largest_move_Å": 0.22, "W": {"neighbours_Å": "1 Cu at 2.51, 1 Cu at 2.54, 2 Cu at 2.55, 2 Cu at 2.56, 2 Cu at 2.57, 2 Cu at 2.59, 2 Cu at 2.60", "off_its_site_Å": 0.05, "Bader_charge": 0.57}, "O": {"neighbours_Å": "1 Cu at 1.94, 1 Cu at 1.95, 3 Cu at 1.97, 1 Cu at 1.99", "Bader_charge": -1.15}}}], "greatest_binding_energy_of_these_eV": {"r²SCAN": 0.659, "PBEsol": 0.695, "RPBE": 0.726}, "the_methods'_agreement": {"r²SCAN's_lowest_form_within_0.15_Å_of_the_closest": "attracts in r²SCAN, PBEsol and RPBE", "each_method's_lowest_form": "attracts in r²SCAN, PBEsol and RPBE", "methods_that_prefer_another_form_than_r²SCAN's_by_over_0.02_eV": "none"}, "pairing_constant": {"about": "The number of pairs over the product of the lone guests' numbers, all three counted per host atom, in a dilute solution at equilibrium. It's summed over the listed forms that bind, each by its number of orientations, and has no vibrational or magnetic entropy, so it's good only to an order of magnitude at best. It's less sure where a lone guest rattles on its site, as F does in Cu, whose 24 orientations could as well count as one. The guests may not move fast enough to reach it.", "log10_at_100_°C": {"r²SCAN": 9.7, "PBEsol": 10.2, "RPBE": 10.6}, "log10_at_400_°C": {"r²SCAN": 5.7, "PBEsol": 6.0, "RPBE": 6.3}}, "atoms_near_r²SCAN's_lowest_pair_Å": "W 0.00 0.00 0.00; O 0.00 0.00 1.90; Cu 0.00 0.00 3.88; Cu 2.02 0.00 1.89; Cu -2.02 0.00 1.89; Cu 0.00 2.02 1.89; Cu 0.00 -2.02 1.89; Cu 1.84 0.00 -1.75; Cu -1.84 0.00 -1.75; Cu 0.00 1.84 -1.75; Cu 0.00 -1.84 -1.75; Cu 1.84 1.84 0.05; Cu -1.84 1.84 0.05; Cu 1.84 -1.84 0.05; Cu -1.84 -1.84 0.05; Cu 1.81 1.81 3.69; Cu -1.81 1.81 3.69; Cu 1.81 -1.81 3.69; Cu -1.81 -1.81 3.69", "run_times": ["a reference's energy against its size, by r²SCAN in VASP (1 atoms): 138 s on 32 vCPUs (AMD EPYC).", "a reference's energy against its size, by PBEsol in VASP (1 atoms): 50 s on 32 vCPUs (AMD EPYC).", "a reference's energy against its size, by RPBE in VASP (1 atoms): 55 s on 32 vCPUs (AMD EPYC).", "a relaxation by r²SCAN at the quick settings, in VASP, 10 runs (108 to 109 atoms): 539 to 4,965 s each on 32 vCPUs (AMD EPYC, Intel Xeon).", "the strained host, for its stiffness, by r²SCAN in VASP, 6 runs (1 atoms): 391 to 592 s each on 32 vCPUs (AMD EPYC).", "tests of the perfect cell for a distortion and a moment, by r²SCAN in VASP (108 atoms): 4,659 s on 32 vCPUs (AMD EPYC).", "a single point by r²SCAN at the final settings, and on a denser mesh with its density held, in VASP, 8 runs (108 to 109 atoms): 1,331 to 8,228 s each on 32 vCPUs (AMD EPYC, Intel Xeon).", "a search with the learned potential PET-MAD, 6 runs: 30 to 103 s each on 8 vCPUs (AMD EPYC, Intel Xeon).", "a single point by PBEsol at the final settings, in VASP, 7 runs (108 to 109 atoms): 366 to 1,414 s each on 32 vCPUs (AMD EPYC, Intel Xeon).", "a single point by RPBE at the final settings, in VASP, 7 runs (108 to 109 atoms): 449 to 1,942 s each on 32 vCPUs (AMD EPYC, Intel Xeon)."]}